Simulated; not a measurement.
{"formula": "Rb5Zr2F13", "space_group": "C2/m", "property": "spin–orbit splittings at the band edges", "method": {"name": "r²SCAN with spin–orbit coupling", "program": "dft", "known_error": "In our tests on 11 semiconductors with no atom heavier than tellurium, r²SCAN's split-off energies were typically 5% under the measured ones (in Carrier and Wei, arXiv:cond-mat/0403409), while its gaps are usually too narrow, and its spin splittings have had only one test against measurement (Sakano et al., arXiv:1205.3005)."}, "notes": ["The bands, and so the gap, were made self-consistent with spin–orbit coupling, with no atom moved.", "The crystal has an inversion, which with time reversal keeps every level twofold, so no band's spins are split.", "Coordinates of k are in the reciprocal axes of the conventional cell.", "The remaining notes are on the crystal's structure and ground state.", "The gap of a halide in r²SCAN is typically 25 to 35% too narrow, by our tests."], "structure": {"cell": {"a": 12.983, "b": 6.389, "c": 9.23, "beta": 97.83}, "sites": [["Rb", "2a", 0, 0, 0], ["Rb", "4i", 0.1529, 0, 0.4284], ["Rb", "4i", 0.2784, 0, 0.8403], ["Zr", "4i", 0.4271, 0, 0.2679], ["F", "2d", 0, 0.5, 0.5], ["F", "8j", 0.0465, 0.2922, 0.2559], ["F", "8j", 0.1309, 0.3053, 0.903], ["F", "8j", 0.1675, 0.2943, 0.6399]], "relaxed_in": "r²SCAN", "starting_structure": "a guess, made by putting other elements into another crystal's structure, and relaxing or resizing it with learned potentials"}, "values": {"r²SCAN_gap_without_the_coupling_eV": 7.02, "r²SCAN_gap_with_the_coupling_eV": 7.02, "valence_top_at": "zone-boundary point k = (1, 0, −0.5)", "conduction_bottom_at": "Γ", "valence_spin_splitting_meV": 0, "valence_spin_splitting_coefficient_α_eV_Å": 0, "conduction_spin_splitting_meV": 0, "conduction_spin_splitting_coefficient_α_eV_Å": 0}, "ground_state": {"method": "r²SCAN", "program": "dft", "energy_above_hull_meV_per_atom": 0, "magnetic_order": "none"}, "notes_on_the_results": {"notes": ["Without the coupling, neither edge is a threefold level that lies clear of the other bands, so no split-off energy is given."]}, "run_times": {"this_property": ["r²SCAN+SOC single point with band energies (20 atoms, 30 k-points, with a search for the band edges over many further k-points): 17 s on 16 vCPUs (AMD EPYC)."]}}